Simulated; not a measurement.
{"formula": "NiRhZnAl", "space_group": "F-43m", "property": "relaxed structure and formation energy", "method": {"name": "r²SCAN", "program": "dft", "known_error": "On alloys and other crystals with few anions or none in our tests, it missed measured formation enthalpies by 0.05 eV per atom and volumes by 1.5% on average. Its competing phases and elements may have used any of our builds. Put on one zero, their energies agreed within 0.13 meV per atom in nine of ten, but about one magnetic run in fifty ended in another state."}, "notes": ["A learned potential took the relaxation's first steps, and DFT finished it. No distortion of lower symmetry was looked for, except any that an order of spins or orbitals brings, so the crystal may be unstable against one.", "The hull is built from a list of measured and predicted phases of these elements, in the same method. Most of those were relaxed by a learned potential and then loosely by DFT, which in a few left the potential's cell as it was.", "In our tests the cohesive energies of 22 transition metals missed by 0.4 eV per atom on average, and a compound carries its elements' errors in proportion.", "The states at the Fermi level are averaged over about 0.1 eV.", "Our list of phases has no other structure of this formula, so none was compared."], "structure": {"cell": {"a": 5.851}, "sites": [["Ni", "4a", 0, 0, 0], ["Rh", "4b", 0.5, 0.5, 0.5], ["Zn", "4c", 0.25, 0.25, 0.25], ["Al", "4d", 0.75, 0.75, 0.75]], "relaxed_in": "r²SCAN", "before_relaxation": {"source": "a calculated one from the Open Quantum Materials Database", "space_group": "F-43m", "cell": {"a": 5.912}, "sites": [["Ni", "4a", 0, 0, 0], ["Rh", "4b", 0.5, 0.5, 0.5], ["Zn", "4c", 0.25, 0.25, 0.25], ["Al", "4d", 0.75, 0.75, 0.75]]}}, "values": {"formation_energy_eV_per_atom": -0.644, "energy_above_hull_meV_per_atom": 66, "cohesive_energy_eV_per_atom": 4.43, "band_gap_eV": 0.0, "states_at_fermi_level_per_eV_per_atom": 0.45, "unenhanced_sommerfeld_coefficient_mJ_per_K2_per_mol_of_atoms": 1.06, "density_g_per_cm3": 8.42, "volume_Å3_per_atom": 12.52, "magnetic_order": "none", "dimensions_of_bonding": 3, "is_polar": false, "nearest_neighbours_Å": {"Ni–Al": 2.53, "Ni–Zn": 2.53, "Rh–Zn": 2.53}, "neighbours": {"Ni": "4 Zn at 2.53 Å, 4 Al at 2.53 Å and 6 Rh at 2.93 Å", "Rh": "4 Zn at 2.53 Å, 4 Al at 2.53 Å and 6 Ni at 2.93 Å", "Zn": "4 Ni at 2.53 Å, 4 Rh at 2.53 Å and 6 Al at 2.93 Å", "Al": "4 Ni at 2.53 Å, 4 Rh at 2.53 Å and 6 Zn at 2.93 Å"}, "lowest_mixture_of_other_formulas": [{"formula": "RhAl", "space_group": "Pm-3m", "share_of_atoms": 0.5, "formation_energy_eV_per_atom": -1.167, "structure_is_from": "the Materials Project"}, {"formula": "NiZn", "space_group": "P4/mmm", "share_of_atoms": 0.5, "formation_energy_eV_per_atom": -0.254, "structure_is_from": "the Materials Project"}], "energy_above_that_mixture_meV_per_atom": 66}, "notes_on_the_results": {"notes": ["The formation energy is relative to ferromagnetic fcc Ni, fcc Rh, hcp Zn and fcc Al.", "No lower state came from starting with parallel or opposed spins."]}, "run_times": {"relaxation_and_ground_state": ["The learned potential PET-OMat, first guess at the structure, which DFT may not use (4 atoms): 8 s on 4 vCPUs (AMD EPYC).", "r²SCAN single point, 8 runs: from 3 s (4 atoms, 9×9×9 k-mesh, spin-polarised, light settings) to 22 s (8 atoms, 432 k-points, spin-polarised, light settings) on 4 vCPUs (AMD EPYC), summing to 62 s.", "r²SCAN relaxation, 2 runs (4 atoms, 4 steps): 8 s (9×9×9 k-mesh) and 17 s (16×16×16 k-mesh) on 4 vCPUs (AMD EPYC).", "r²SCAN single point with band energies (4 atoms, 1,024 k-points, bands at 145 k-points): 10 s on 4 vCPUs (AMD EPYC).", "Together these used 7.0 vCPU-minutes."]}}